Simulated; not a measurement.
{"formula": "BaTm2ZnO5", "space_group": "Pnma", "property": "the electronic and static permittivities, Born charges and optical vibrations at Γ", "method": {"name": "the dielectric response, starting from the crystal as relaxed in HSEsol", "program": "our DFT code", "run_in": "HSEsol", "as_run": ["Our DFT code calculated the response to a field and the vibrations at Γ by perturbation theory in HSEsol, for the relaxed crystal. The force constants come from a coarser k-mesh than usual, and are corrected by the change that r²SCAN shows between the two."], "by_quantity": ["birefringence: HSEsol, of the electrons alone, at long wavelengths; in size", "refractive index: HSEsol, of the electrons alone, at long wavelengths"], "in_general": "Perturbation theory gives the electronic permittivity and, except in most magnets, the Born charges. Where it can't take the ground state's functional, another stands in. Harmonic vibrations give the ions' part. Against measurements, r²SCAN's electronic permittivity was typically 5% off (HSE06's 2%), at worst 31% high or 66% low, and the top frequency 3%. Across 120 crystals, r²SCAN's static permittivity was typically 4% off below 20, and 21% above. Our DFT code gives the electrons' response and force constants. A repeat uses VASP. Our own scripts take slopes where runs give only forces or Berry phases, impose symmetry and sum rules, find the modes, and apply Gonze and Lee's formulas.", "caveats": ["Our PAW files hold the 4f electrons of Tm in the core, as those of a trivalent ion, so its 4f moments and levels are left out unless a method treats that shell by name."]}, "notes": ["Our DFT code calculated the response to a field and the vibrations at Γ by perturbation theory in HSEsol, for the relaxed crystal. The force constants come from a coarser k-mesh than usual, and are corrected by the change that r²SCAN shows between the two."], "structure": {"cell": {"a": 12.053, "b": 5.584, "c": 6.908}, "sites": [["Ba", "4c", 0.101, 0.25, 0.0779], ["Tm", "4c", 0.2079, 0.25, 0.6214], ["Tm", "4c", 0.4257, 0.25, 0.901], ["Zn", "4c", 0.3493, 0.25, 0.3095], ["O", "4c", 0.3984, 0.25, 0.5788], ["O", "8d", 0.0658, 0.5006, 0.6638], ["O", "8d", 0.2246, 0.5003, 0.3614]], "relaxed_in": "HSEsol", "starting_structure": "a measured one from the Crystallography Open Database"}, "values": {"electronic_permittivity": 3.99, "static_permittivity": 17.6, "refractive_index": 1.998, "birefringence": 0.013, "lowest_optical_vibration_at_Γ_in_cm⁻¹": 56, "highest_vibration_at_Γ_without_the_longitudinal_shift_in_cm⁻¹": 640, "highest_vibration_at_Γ_with_the_longitudinal_shift_in_cm⁻¹": 640}, "notes_on_the_results": {"notes": ["Electronic permittivity ε∞, with the ions held: 4.02 along a, 3.99 along b and 3.97 along c, with a mean of 3.99. Well below the gap and above the vibrations, the mean gives a refractive index of 1.998, and the birefringence is 0.013.", "Born charges in e, as means over directions, with their range over an element's sites: Ba +2.78, Tm +3.64 to +3.75, Zn +2.07, O −2.48 to −2.41.", "Static permittivity, with the ions free and the cell held: 16.6 along a, 18.7 along b and 17.4 along c, with a mean of 17.6. Of the 13.6 that the ions add to the mean, 1.81 comes from the vibration at 289 cm⁻¹ (kinetic energy 80% O and 12% Tm), 1.71 from that at 232 cm⁻¹ (88% O and 11% Zn) and 1.64 from that at 308 cm⁻¹ (79% O and 17% Zn). The lowest vibration that adds 0.1 or more is at 76 cm⁻¹ (70% Ba and 26% Tm), and adds 0.12. The polar vibrations' mean frequency, weighted by what each adds and taken over inverse squares, is 176 cm⁻¹.", "Optical vibrations at Γ, without the longitudinal shift, run from 56 to 640 cm⁻¹, and number 105. The lowest one's kinetic energy is 53% Tm, 21% Ba and 16% O, and the highest one's 99% O. With the field that a long polar wave brings, the polar vibrations reach 638 cm⁻¹ at most, so the highest frequency is still the 640 of one that isn't polar."]}, "run_times": {"this_calculation": ["Our DFT code, HSEsol DFPT Γ-point phonons with their ground state (36 atoms, 8 k-points): 81 min on 16 vCPUs (Intel Xeon).", "Our DFT code, r²SCAN DFPT Γ-point phonons with their ground state, 2 runs (36 atoms): 8.5 min (8 k-points) and 14 min (24 k-points) on 16 vCPUs (Intel Xeon).", "Our DFT code, HSEsol single point (36 atoms, 8 k-points): 2.3 min on 16 vCPUs (Intel Xeon).", "Our DFT code, HSEsol DFPT permittivity and Born charges with their ground state (36 atoms, 8 k-points): 15 min on 16 vCPUs (Intel Xeon).", "Together these used 32 vCPU-hours."]}}